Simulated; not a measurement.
{"formula": "KCuF3", "space_group": "I4/mcm", "property": "relaxed structure and ground state", "method": {"name": "PBE+D3", "program": "dft", "in_general": "The crystal is relaxed with density functional theory in a plane-wave PAW code, using PBE+D3, with spin. That is PBE, a GGA functional, with the D3(BJ) correction for dispersion forces. DFT starts from a learned potential's guess (PET-MAD or PET-OMat) where that lies near the starting structure, and from the starting structure too where the guess goes far. A few collinear magnetic orders are tried wherever a moment survives, and the relaxation keeps the starting symmetry unless such an order lowers it. All this is at 0 K, for perfectly ordered crystals, without zero-point energy, spin–orbit coupling or a Hubbard U."}, "caution": "Some of these results are doubtful; see the notes after them.", "values": {"volume_Å3_per_atom": 13.62, "density_g_per_cm3": 3.89, "formation_energy_eV_per_atom": -2.105, "band_gap_eV": 0.31, "least_direct_gap_eV": 0.36, "magnetic_order": "antiferromagnetic", "net_spin_moment_μB_per_formula_unit": 0.0, "largest_atomic_spin_moment_μB": 0.6}, "structure": {"cell": {"a": 5.871, "c": 7.903}, "sites": [["K", "4a", 0, 0, 0.25], ["Cu", "4d", 0, 0.5, 0], ["F", "4b", 0, 0.5, 0.25], ["F", "8h", 0.231, 0.731, 0]], "relaxed_in": "PBE+D3", "starting_structure": "a measured one from the Crystallography Open Database", "before_relaxation": {"space_group": "I4/mcm", "cell": {"a": 5.86, "c": 7.853}, "sites": [["K", "4a", 0, 0, 0.25], ["Cu", "4d", 0, 0.5, 0], ["F", "4b", 0, 0.5, 0.25], ["F", "8h", 0.223, 0.723, 0]]}}, "measured": ["Measured at an unlisted temperature: a = 5.860 Å and c = 7.853 Å (Physics and Chemistry of Minerals 23, 141, 1996; COD 9006349). The relaxed volume is 1.0% larger. In the measured cell, the relaxed fractional coordinates put every atom within 0.07 Å of its measured place."], "notes_on_the_results": {"notes": ["Relaxed KCuF₃: space group I4/mcm, 10 atoms in the primitive cell, 13.62 Å³ per atom, 3.89 g/cm³", "Neighbours: K has 12 F (8 at 2.87 and 4 at 2.94 Å) [KF₁₂ cuboctahedron]. Cu has 6 F (2 at 1.92, 2 at 1.98 and 2 at 2.23 Å) [CuF₆ octahedron, uneven bonds]. F1 has 2 Cu at 1.98 Å (180° apart) and 4 K at 2.94 Å. F2 has 2 Cu at 1.92 and 2.23 Å (180° apart) and 4 K at 2.87 Å. The shortest K–Cu distance is 3.54 Å, K–K 3.95 Å and Cu–Cu 3.95 Å.", "Formation energy: −2.105 eV per atom, from bcc K (space group Im-3m), fcc Cu (space group Fm-3m) and F₂ molecules.", "Magnetism: antiferromagnetic, with no net moment. Spins are opposed in all of the Cu–Cu pairs at 3.95 Å and in none at 4.15 Å. The spins form alternating (001) layers, 4.0 Å apart. The pairs that F bridges at over 140° are Cu–F–Cu at 3.95 Å (180°), all opposed; and Cu–F–Cu at 4.15 Å (180°), all parallel. The moments within atomic spheres, whose radii are about 0.4 of each atom's shortest bond and so grow with it, are Cu ±0.60, F2 ±0.07 μB.", "This is the lowest state found from 14 collinear starts. On one structure from earlier in the search, far from the final one, rougher runs with fewer k-points give the states these energies in meV per Cu, by the share of Cu–Cu pairs that are opposed: this order (none at 4.05 Å and all at 4.15 Å), −15.4; half at 4.05 Å and none at 4.15 Å, −12.3; half at 4.05 Å and all at 4.15 Å (0.4 μB on Cu), −7.6; all at 4.05 Å and none at 4.15 Å (0.4 μB on Cu), −5.5; parallel, 0; all at 4.05 Å and all at 4.15 Å (0.2 μB on Cu), +7.2. With each relaxed and with the full k-points, this state lies 46 meV per Cu below the state without moments.", "This order ends lower than in the list, after a relaxation that strains the crystal by up to 4.9% and shifts atoms by up to 0.08 Å.", "Parallel spins lie much closer to this order in the list than the final runs imply. So the final difference may be too large for a coupling of the spins, and isn't counted as one.", "Band gap (PBE+D3): 0.31 eV, indirect. The least direct gap is 0.36 eV. That is in the zone of the magnetic cell, which is twice as large as the crystal's primitive cell and folds its bands."], "on_the_method": {"caveats": ["Parallel spins lie much closer to this order in the list than the final runs imply. So the final difference may be too large for a coupling of the spins, and isn't counted as one."]}}, "run_times": {"this_calculation": ["PBE+D3 single point, 20 runs: from 4 s (10 atoms, 5×5×5 k-mesh, light settings) to 17 s (20 atoms, 150 k-points, spin-polarised) on 4 vCPUs, summing to 3.1 min.", "PBE+D3 relaxation, 16 runs: from 4 s (10 atoms, 9×9×9 k-mesh, 2 steps) to 40 s (20 atoms, 150 k-points, spin-polarised, 8 steps) on 16 vCPUs, summing to 4.3 min.", "PBE+D3 relaxation, 3 runs (10 atoms): from 15 s (9×9×9 k-mesh, 2 steps) to 2.0 min (7×7×7 k-mesh, spin-polarised, 8 steps) on 16 vCPUs (AMD EPYC), summing to 3.5 min.", "PBE+D3 single point, 2 runs (10 atoms, 9×9×9 k-mesh, spin-polarised): 19 to 23 s each on 16 vCPUs (AMD EPYC).", "PBE+D3 single point with band energies, 2 runs (20 atoms, 150 k-points, spin-polarised): 10 s (bands at 16 k-points) and 20 s (bands at 63 k-points) on 16 vCPUs (Intel Xeon).", "s-dftd3, D3 dispersion energies at several volumes (10 atoms): 1 s on 4 vCPUs (AMD EPYC).", "Together these used 2.6 vCPU-hours."]}}